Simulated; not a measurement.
{"series": "SiClN(C(CH3)(NCH(CH3)2))(CH(CH3)2)* → SiN(C(CH3)(NCH(CH3)2))(CH(CH3)2)* + Cl*, on the clean faces of conductors", "what_changes": "the face", "about": "These values are gathered from the members' own records, and the series may have further members that aren't given here. A pair of members is compared in the methods that have both. The methods disagree on it if two put it in opposite orders, each by more than any stated margin, and it's otherwise too close to tell if one is within that margin. Signs are counted likewise. A percentage is null where the mean size is within the margin. Agreement between methods doesn't show that they're right.", "quantities": [{"quantity": "the reaction's energy, in eV"}, {"quantity": "the barrier, as the rise from the reactants to the highest of them, the top and the products, in eV", "methods_and_checks": ["Plane-wave PAW DFT. rev-vdW-DF2 made the structures and vibrations, from starts that learned potentials proposed, and r²SCAN+rVV10, optB88-vdW and RPBE are single points on those structures. optB88-vdW is close kin to rev-vdW-DF2, so their agreement shows little, and RPBE has no dispersion, so it binds large fragments too weakly. A star marks what is adsorbed. Each fragment is alone in its cell on a clean face, where a film that grows is crowded and rough. Energies are electronic, with no zero-point energy unless they say so. Against 15 barriers of small molecules on Ru, Rh, Ir and NiAl, derived from measurements (three are those of functionals that match molecular beams, one of them RPBE), the mean absolute error was 0.41 eV (46% of the mean size) in rev-vdW-DF2, 0.50 (55%) in r²SCAN+rVV10, 0.35 (39%) in optB88-vdW and 0.16 (18%) in RPBE. On average rev-vdW-DF2 put the 7 from the gas 0.56 eV (77%) too low, the 5 splittings on the surface 0.29 eV (31%) too low and the 3 recombinations 0.28 eV (22%) too high. In rev-vdW-DF2, 29 differences between them of over 0.2 eV (0.87 on average) were 58% off, and 86% had the right sign. So rev-vdW-DF2 missed our pass mark (0.2 eV and 25%, with differences under 50% off and 85% right in sign). RPBE met it. Trends between faces are barely tested. No measured case had a halogen, a precursor or a large ligand, or was on Mo or a silicide."], "members": [{"member": "CoSi(100)", "rev-vdW-DF2": 0.32, "r²SCAN+rVV10": 0.39, "optB88-vdW": 0.29}, {"member": "CoSi₂(110)", "note": "In DFT a rough band between a minimum of the reactants and one of the products showed no saddle above both, so the top is the highest minimum on it. ", "rev-vdW-DF2": 0.45, "r²SCAN+rVV10": 0.58, "optB88-vdW": 0.54}, {"member": "CoSi₂(111)", "note": "The saddle's mode hardly changes the reacting Si–Cl distance, so it's mainly another motion, such as a turn, a slide or an approach to the slab.", "rev-vdW-DF2": 0.8, "r²SCAN+rVV10": 0.88, "optB88-vdW": 0.87}, {"member": "NiSi(010)", "note": "SiN(C(CH3)(NCH(CH3)2))(CH(CH3)2)* moves distant atoms of the slab by up to 0.48 Å, so its energy may include a change of the face itself. ", "rev-vdW-DF2": 0.53, "r²SCAN+rVV10": 0.61, "optB88-vdW": 0.58}, {"member": "NiSi(111)", "note": "SiClN(C(CH3)(NCH(CH3)2))(CH(CH3)2)* moves an atom of the slab by 1.02 Å, so it doesn't simply lie on the face as that was cut.", "rev-vdW-DF2": 0.32, "r²SCAN+rVV10": 0.31, "optB88-vdW": 0.33}, {"member": "NiSi₂(111)", "rev-vdW-DF2": 0.58, "r²SCAN+rVV10": 0.64, "optB88-vdW": 0.6}, {"member": "δ-Ni₂Si(100)", "note": "SiN(C(CH3)(NCH(CH3)2))(CH(CH3)2)* moves an atom of the slab by 0.82 Å, so it doesn't simply lie on the face as that was cut.", "rev-vdW-DF2": 0.27, "r²SCAN+rVV10": 0.21, "optB88-vdW": 0.37}]}]}